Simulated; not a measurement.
{"formula": "SrCrF6", "space_group": "R-3", "property": "refractive index and optical absorption", "method": {"name": "r²SCAN+U by independent particles, moved to HSE06's gap, without excitons, local fields, phonons or spin–orbit coupling", "program": "dft", "known_error": "We have no test on magnets, and in our tests on 54 other crystals with direct gaps over 1.2 eV, it missed the refractive index measured below the gap by 3% on average."}, "notes": ["The onsets share the error of HSE06's gap. In our tests on 44 magnetic insulators of 3d metals, HSE06 missed the measured gap, mostly an edge of absorption, by 0.7 eV on average, and was usually too wide.", "Coordinates of k are in the reciprocal axes of the conventional cell.", "The remaining notes are on the crystal's structure and ground state.", "In our tests on five chlorides and bromides, the gap in r²SCAN with a U was up to 1.5 eV too narrow. We have tested no fluoride, whose gap may be several eV too narrow.", "r²SCAN+U can choose the wrong magnetic order, or give one to a crystal that really has none."], "caution": "Some of these results are doubtful; see the notes after them.", "values": {"refractive_index_at_long_wavelengths": 1.54, "electronic_permittivity": 2.36, "refractive_index_at_589_nm": 1.56, "birefringence_at_long_wavelengths": 0.005, "birefringence_at_589_nm": 0.005, "abbe_number": 33, "onset_of_direct_absorption_at_1_per_μm_eV": 3.35, "onset_above_band_gap_eV": 0.13, "onset_of_direct_absorption_at_10_per_μm_eV": 5.29, "direct_absorption_at_589_nm_per_μm": 0, "efficiency_of_an_ideal_solar_cell_0.5_μm_thick_by_direct_absorption_percent": 0.9}, "structure": {"cell": {"a": 5.292, "c": 14.748}, "sites": [["Sr", "3a", 0, 0, 0], ["Cr", "3b", 0, 0, 0.5], ["F", "18f", 0.0227, 0.291, 0.4278]], "relaxed_in": "r²SCAN+U (U = 1 eV on Cr)", "starting_structure": "a calculated one from the Open Quantum Materials Database"}, "ground_state": {"method": "r²SCAN+U", "program": "dft", "energy_above_hull_meV_per_atom": 31, "magnetic_order": "ferromagnetic", "kind_of_order_is_decided_in_this_method": false}, "notes_on_the_results": {"notes": ["Every transition is moved up by 2.09 eV, which makes the least direct gap 3.35 eV, as in HSE06. The band gap in HSE06 is 3.22 eV, and without phonons nothing is absorbed between the two.", "The transition across r²SCAN+U's least direct gap, at the zone-boundary point k = (0.5, 0, 0.5), is forbidden or nearly so: its Kane energy 2|p|²/m is under 0.01 eV. No transition at that point up to 3.0 eV higher has a mean Kane energy of 1 eV.", "Up to 10 eV, the mean ε₂, smoothed by 0.1 eV, has peaks of 1.5 at 5.5 eV, 1.3 at 6.9 eV, 3.6 at 8.5 eV and 5.1 at 9.8 eV.", "The shift exceeds the gap that it corrects, so the strength of the absorption near the edge is uncertain. Where that absorption is strong, the index is uncertain too, even at long wavelengths. In a magnet one shift for all transitions is crude, and those within an ion's own shell, which colour many such crystals, are missing.", "The remaining notes are on the crystal's structure and ground state.", "The crystal's relaxation began in space group P-1 with 8 atoms in the primitive cell, and ended within 0.03 Å of the higher symmetry of space group R-3.", "The crystal lies 31 meV per atom above another structure of this formula, one from the Materials Project in space group C2/m.", "The magnetic order is undecided, since the lowest states are too close to rank with confidence.", "The gap depends on the order: in r²SCAN+U and on the same k-points, another state, with opposed spins and no net moment, has a gap that is 0.09 eV wider."]}, "run_times": {"this_property": ["HSE06 single point with band energies (8 atoms, 60 k-points, bands at 6 k-points, spin-polarised): 35 s on 16 vCPUs (AMD EPYC).", "r²SCAN+U single point with independent-particle optics (8 atoms, 392 k-points, 70 bands, k·p interpolation between the k-points, spin-polarised): 38 s on 16 vCPUs (AMD EPYC).", "r²SCAN+U single point with independent-particle optics (8 atoms, 392 k-points, 1 k-point for the optics, 22 empty bands, spin-polarised): 38 s on 16 vCPUs (AMD EPYC).", "Together these used 30 vCPU-minutes."]}}